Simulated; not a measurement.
{"formula": "NiCuSb2", "space_group": "P-3m1", "property": "electron–phonon coupling and superconductivity", "method": {"name": "Harmonic phonons and their coupling to the electrons by linear response in r²SCAN, without spin–orbit coupling, and then the isotropic Eliashberg equations, with an assumed μ* of 0.13, the conventional value (arXiv:cond-mat/9604124), which we take at the phonons' root mean square energy", "program": "dft", "known_error": "In our tests on 39 superconductors it gave 0.3 to 5.5 times the measured transition temperature, and typically 1.3 times, on 20 its λ was typically 1.5 times the value inferred from experiment, and a few metals that hardly superconduct, or don't, got transitions of up to 12 K."}, "notes": ["The mesh of phonons stands for a supercell 12 Å wide. The electrons' smearing of 0.4 eV, with which the phonons were calculated, can hide a weak charge-density wave. For the sums over the Fermi surface, the phonons and their coupling were interpolated onto a much denser mesh.", "With an eighth of the points on the mesh for the Fermi surface, λ comes out within 1%. The full mesh's density of states is within 3% of the converged one. The phonons' own mesh wasn't refined. At q = (0.5, 0, 0) and q = (0.5, 0, 0.5) in the reciprocal axes of the cell that is given, where a distortion would double the primitive cell, the phonons are merely interpolated, so an instability there could be missed.", "A transition temperature of zero means that none was found down to 0.1 K."], "structure": {"cell": {"a": 4.064, "c": 5.109}, "sites": [["Ni", "1a", 0, 0, 0], ["Cu", "1b", 0, 0, 0.5], ["Sb", "2d", "1/3", "2/3", 0.2255]], "relaxed_in": "r²SCAN", "starting_structure": "a measured one from the Crystallography Open Database"}, "values": {"electron_phonon_coupling_lambda": 0.31, "lambda_by_the_element_that_moves": {"Ni": 0.05, "Cu": 0.07, "Sb": 0.18}, "three_lowest_branches_share_of_lambda_percent": 41, "most_strongly_coupled_share_of_the_zone_that_gives_half_of_lambda_percent": 38, "superconducting_temperature_K": 0.0, "superconducting_temperature_at_other_mu_star_K": {"0.10": 0, "0.16": 0}, "superconducting_temperature_anisotropic_K": 0.0, "sommerfeld_coefficient_with_phonon_enhancement_mJ_per_K2_per_mol_of_formula_units": 4.3, "states_of_both_spins_at_fermi_level_per_eV_per_atom": 0.35, "plasma_energy_eV": 6.2, "root_mean_square_fermi_speed_1e6_m_per_s": 0.88, "coupling_weighted_logarithmic_mean_phonon_energy_meV": 13, "coupling_weighted_root_mean_square_phonon_energy_meV": 15, "lambda_times_mean_square_phonon_energy_meV2": 69, "phonon_energy_below_which_half_of_lambda_lies_meV": 14, "highest_phonon_energy_meV": 29}, "ground_state": {"method": "r²SCAN", "program": "dft", "energy_above_hull_meV_per_atom": 14, "magnetic_order": "none"}, "run_times": {"this_property": ["r²SCAN single point (4 atoms, 144 k-points): 5 s on 4 vCPUs (AMD EPYC).", "r²SCAN relaxation (4 atoms, 486 k-points, 4 steps): 9 s on 4 vCPUs (AMD EPYC).", "r²SCAN relaxation (4 atoms, 3,328 k-points, 4 steps): 14 s on 16 vCPUs (AMD EPYC).", "r²SCAN DFPT electron–phonon coupling with its ground state, Boltzmann resistivity and Eliashberg equations (4 atoms, 486 k-points, 18-point q-mesh, 9,216-point fine k- and q-mesh): 16 min on 16 vCPUs (AMD EPYC).", "Together these used 4.4 vCPU-hours."]}}